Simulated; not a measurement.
{"formula": "AgMnPO4", "space_group": "P-1", "property": "effective masses", "method": {"name": "r²SCAN+U without spin–orbit coupling or phonons, as the bare bands' conductivity masses, averaged over each edge's carriers at 300 K", "program": "The DFT code and BoltzTraP2 26.3.1"}, "notes": ["A carrier's mass is the harmonic mean over directions.", "The distance to the next band is the least at one k-point, among the states within 0.1 eV of the edge.", "The moments are held in their order, which a real crystal may have lost at 300 K. Another order, even of nearly the same energy, can halve or double a heavy mass.", "These masses can depend strongly on the U, and with the same U two codes differed by a quarter in one of our tests. Real carriers in such a crystal may hop as small polarons, which are left out.", "The remaining notes are on the crystal's structure and ground state.", "In our tests on oxides, the gap in r²SCAN with a U missed measured ones by 0.5 eV on average, and was about as often too wide as too narrow.", "r²SCAN+U can choose the wrong magnetic order, or give one to a crystal that really has none."], "caution": "Some of these results are doubtful; see the notes after them.", "values": {"electron_mass_mₑ": 0.54, "electron_masses_by_direction_mₑ": {"at 17° from b": 0.44, "at 17° from the normal to the ab plane": 0.6, "at 12° from a": 0.63}, "electron_density_of_states_mass_mₑ": 0.54, "effective_density_of_conduction_states_at_300_K_per_cm3": 9.9e+18, "distance_to_the_next_conduction_band_of_its_spin_eV": 1.04, "hole_mass_mₑ": 7.2, "hole_masses_by_direction_mₑ": {"at 3° from [01−1]": 3.7, "at 23° from [1−1−1]": 9.3, "at 12° from a": 26}, "hole_density_of_states_mass_mₑ": 6.2, "effective_density_of_valence_states_at_300_K_per_cm3": 3.8e+20, "distance_to_the_next_valence_band_of_its_spin_eV": 0.01}, "structure": {"cell": {"a": 5.73, "b": 6.645, "c": 9.69, "alpha": 74.33, "beta": 80.47, "gamma": 77.67}, "sites": [["Ag", "2i", 0.1748, 0.4772, 0.2587], ["Ag", "2i", 0.3066, 0.6247, 0.6224], ["Mn", "2i", 0.2182, 0.8313, 0.9286], ["Mn", "2i", 0.339, 0.9341, 0.288], ["P", "2i", 0.1865, 0.1503, 0.5881], ["P", "2i", 0.3113, 0.2907, 0.9632], ["O", "2i", 0.0742, 0.7365, 0.3764], ["O", "2i", 0.1301, 0.1627, 0.9421], ["O", "2i", 0.2193, 0.1229, 0.4343], ["O", "2i", 0.2275, 0.5272, 0.904], ["O", "2i", 0.2327, 0.9326, 0.6988], ["O", "2i", 0.3455, 0.2357, 0.1265], ["O", "2i", 0.372, 0.2807, 0.6036], ["O", "2i", 0.4343, 0.7825, 0.1112]], "relaxed_in": "r²SCAN+U (U = 1.7 eV on Mn)", "starting_structure": "a calculated one from the Materials Project"}, "ground_state": {"method": "r²SCAN+U", "program": "dft", "energy_above_hull_meV_per_atom": 0, "magnetic_order": "antiferromagnetic"}, "notes_on_the_results": {"notes": ["The magnetic cell is twice as large as the crystal's primitive cell. That folds the bands, so the next band can be the same one, brought from another wavevector."], "on_the_method": {"known_error": "We have no test on magnets or on bands as narrow as its holes', whose masses depend strongly on the functional and the U, and whose real carriers often hop as small polarons."}}, "run_times": {"this_property": ["r²SCAN+U single point with band energies, 9 runs (56 atoms, 72 k-points, spin-polarised): from 2.0 min (bands at 43 k-points) to 6.3 min (bands at 160 k-points) on 16 vCPUs (AMD EPYC), summing to 34 min.", "BoltzTraP2, band interpolation and Boltzmann transport (56 atoms, 18 bands, 493 irreducible k-points): 8 s on 4 vCPUs (AMD EPYC).", "Together these used 9.1 vCPU-hours."]}}